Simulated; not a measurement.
{"formula": "Zn(AsF6)2", "space_group": "P-1", "property": "spin–orbit splittings at the band edges", "method": {"name": "r²SCAN with spin–orbit coupling", "program": "dft", "known_error": "In our tests on 11 semiconductors with no atom heavier than tellurium, r²SCAN's split-off energies were typically 5% under the measured ones (in Carrier and Wei, arXiv:cond-mat/0403409), while its gaps are usually too narrow, and its spin splittings have had only one test against measurement (Sakano et al., arXiv:1205.3005)."}, "notes": ["The bands, and so the gap, were made self-consistent with spin–orbit coupling, with no atom moved.", "The crystal has an inversion, which with time reversal keeps every level twofold, so no band's spins are split.", "Coordinates of k are in the reciprocal axes of the conventional cell.", "The remaining notes are on the crystal's structure and ground state.", "The gap of a halide in r²SCAN+rVV10 is typically 25 to 35% too narrow, by our tests."], "values": {"r²SCAN_gap_without_the_coupling_eV": 5.38, "r²SCAN_gap_with_the_coupling_eV": 5.38, "valence_top_at": "zone-boundary point k = (0.5, 0, −0.5)", "conduction_bottom_at": "Γ", "valence_spin_splitting_meV": 0, "valence_spin_splitting_coefficient_α_eV_Å": 0, "conduction_spin_splitting_meV": 0, "conduction_spin_splitting_coefficient_α_eV_Å": 0}, "structure": {"cell": {"a": 4.804, "b": 5.192, "c": 8.325, "alpha": 74.56, "beta": 89.83, "gamma": 62.46}, "sites": [["Zn", "1a", 0, 0, 0], ["As", "2i", 0.2598, 0.5072, 0.7388], ["F", "2i", 0.0206, 0.2723, 0.4304], ["F", "2i", 0.0051, 0.7221, 0.8674], ["F", "2i", 0.0758, 0.2701, 0.7987], ["F", "2i", 0.437, 0.7295, 0.7132], ["F", "2i", 0.4753, 0.7338, 0.0648], ["F", "2i", 0.4846, 0.736, 0.3586]], "relaxed_in": "r²SCAN+rVV10", "starting_structure": "a guess, made by putting other elements into another crystal's structure, and relaxing or resizing it with learned potentials"}, "ground_state": {"method": "r²SCAN+rVV10", "program": "dft", "energy_above_hull_meV_per_atom": 0, "magnetic_order": "none"}, "notes_on_the_results": {"notes": ["Without the coupling, neither edge is a threefold level that lies clear of the other bands, so no split-off energy is given."]}, "run_times": {"this_property": ["r²SCAN single point (15 atoms, 60 k-points): 11 s on 4 vCPUs (AMD EPYC).", "r²SCAN single point (15 atoms, 224 k-points): 12 s on 16 vCPUs (AMD EPYC).", "r²SCAN single point with band energies, 2 runs (15 atoms, 60 k-points): 5 s (bands at 51 k-points) and 9 s (bands at 192 k-points) on 16 vCPUs (AMD EPYC).", "r²SCAN single point with band energies (15 atoms, 60 k-points, bands at 15 k-points): 10 s on 4 vCPUs (AMD EPYC).", "r²SCAN+SOC single point with band energies (15 atoms, 60 k-points, with a search for the band edges over many further k-points): 16 s on 16 vCPUs (AMD EPYC).", "Together these used 13 vCPU-minutes."]}}